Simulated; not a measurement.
{"formula": "HfNbTe4", "space_group": "P-3m1", "property": "band gap", "method": {"name": "HSE06, without phonons or spin–orbit coupling", "program": "dft", "known_error": "In our tests HSE06 left no gap in two magnets that are measured to have one of about 1 eV or more."}, "notes": ["The calculation keeps the crystal's symmetry, so it could miss a gap that needs orbitals or charges to order, or atoms to pair.", "Spin–orbit coupling, which is left out, can open a gap in a partly filled 4d or 5d shell.", "An atomic sphere holds only a third to three quarters of a 4d or 5d ion's spin."], "caution": "The crystal's structure or ground state is in some doubt; see the notes after the results.", "structure": {"cell": {"a": 3.835, "c": 13.593}, "sites": [["Hf", "1a", 0, 0, 0], ["Nb", "1b", 0, 0, 0.5], ["Te", "2d", "1/3", "2/3", 0.1329], ["Te", "2d", "1/3", "2/3", 0.6292]], "relaxed_in": "r²SCAN+rVV10", "starting_structure": "a calculated one, made by putting other elements into a structure from the Materials Project or the Crystallography Open Database and relaxing it with the learned potential PET-OMat"}, "values": {"band_gap_eV": 0.0, "sizes_of_the_largest_moments_within_atomic_spheres_μB": {"Nb": 0.62}}, "ground_state": {"method": "r²SCAN+rVV10", "program": "dft", "energy_above_hull_meV_per_atom": 41, "band_gap_eV": 0.0, "band_gap_with_spin_orbit_eV": 0.0, "magnetic_order": "ferromagnetic", "kind_of_order_is_decided_in_this_method": false}, "notes_on_the_results": {"notes": ["Neither spin has a gap at the Fermi level in HSE06.", "The remaining notes are on the crystal's structure and ground state.", "The magnetic order is undecided, since the lowest states are too close to rank with confidence. DFT often gives a metal weak moments that the real one lacks, so this one's may not be real."]}, "run_times": {"this_property": ["HSE06 single point with band energies (6 atoms, 98 k-points, bands at 6 k-points, spin-polarised): 2.4 min on 16 vCPUs (AMD EPYC).", "PBEsol+U single point, 4 runs (6 atoms, 36 k-points, spin-polarised): 4 to 9 s each on 4 vCPUs, summing to 26 s.", "PBEsol+U search for the lowest filling of the orbitals (6 atoms, 36 k-points, spin-polarised, light settings): 24 s on 4 vCPUs (Intel Xeon).", "HSE06 single point (6 atoms, 98 k-points, spin-polarised): 1.8 min on 16 vCPUs (AMD EPYC).", "Together these used 69 vCPU-minutes."]}}